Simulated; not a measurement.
{"formula": "Ta4W3Al", "space_group": "Pmmm", "property": "Bader charges", "method": {"name": "r²SCAN, with Bader's analysis of the density", "program": "our DFT code", "known_error": "In our tests on over 100 crystals, our DFT code's and VASP's mean charges of an element differed by 0.01 e in the median, and by about 0.3 e at most, in perchlorates, where our DFT code's match a calculation with all the electrons."}, "notes": ["Sites are numbered by element in the order of the structure's list, and are given only where an element's atoms differ by 0.05 e or more.", "A Bader charge is not an oxidation state: in a salt it's usually smaller, and in an alloy it also counts how the atoms share the space.", "Our own script averages the atoms' charges, and gives any maximum of the density on a bond between two like atoms of a non-metal or metalloid to those atoms.", "Electrons between the atoms, as in an electride, count as an atom's unless the density has a maximum there.", "The values leave out spin–orbit coupling."], "structure": {"cell": {"a": 3.28, "b": 4.503, "c": 9.102}, "sites": [["Ta", "1a", 0, 0, 0], ["Ta", "1c", 0, 0, 0.5], ["Ta", "2r", 0, 0.5, 0.2468], ["W", "1f", 0.5, 0.5, 0], ["W", "2s", 0.5, 0, 0.258], ["Al", "1h", 0.5, 0.5, 0.5]], "relaxed_in": "r²SCAN", "starting_structure": "a calculated one from the Alexandria database"}, "values": {"mean_charges_e": {"Ta": 0.57, "W": -0.82, "Al": 0.18}, "charges_of_unlike_sites_e": {"Ta1": 0.77, "Ta2": 0.33, "Ta3": 0.59, "W1": -0.76, "W2": -0.85}, "mean_basin_volumes_Å3": {"Ta": 15.7, "W": 19.5, "Al": 13.2}}, "ground_state": {"method": "r²SCAN", "program": "our DFT code", "energy_above_hull_meV_per_atom": 44, "magnetic_order": "none"}, "run_times": {"this_property": ["Our DFT code, r²SCAN single point with Bader charges (8 atoms, 640 k-points): 58 s on 4 vCPUs (AMD EPYC)."]}}